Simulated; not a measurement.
{"formula": "YPSe2S2", "space_group": "P-1", "property": "refractive index and optical absorption", "method": {"name": "r²SCAN+rVV10 by independent particles, moved to HSE06's gap, without excitons, local fields, phonons or spin–orbit coupling", "program": "dft", "known_error": "In our tests on 54 crystals with direct gaps over 1.2 eV, it missed the refractive index measured below the gap by 3% on average, while Abbe numbers were about a quarter too high, and absorption near the edge was often only half the measured."}, "notes": ["Local fields would lower the index and the absorption most for light polarised perpendicular to its layers. In our tests on four layered semiconductors, that index less the one within the layers was 0.2 to 0.6 too high, so a large birefringence may be half the real one, and a small one many times too small or of the wrong sign.", "The onsets share the error of HSE06's gap. In our tests on 150 semiconductors to which it gave 1 to 4 eV, HSE06 missed the measured gap by 0.3 eV on average, and was up to about 1 eV too narrow in ionic ones.", "The remaining notes are on the crystal's structure and ground state.", "The gap in r²SCAN+rVV10 is typically 20 to 30% too narrow, by our tests."], "structure": {"cell": {"a": 6.524, "b": 6.733, "c": 6.853, "alpha": 86.01, "beta": 87.14, "gamma": 84.84}, "sites": [["Y", "2i", 0.2068, 0.2064, 0.0664], ["P", "2i", 0.3038, 0.7627, 0.795], ["Se", "2i", 0.1081, 0.5202, 0.7451], ["Se", "2i", 0.3777, 0.764, 0.1093], ["S", "2i", 0.1016, 0.0125, 0.7414], ["S", "2i", 0.4393, 0.2474, 0.3778]], "relaxed_in": "r²SCAN+rVV10", "starting_structure": "a calculated one from the Open Quantum Materials Database"}, "values": {"refractive_index_at_long_wavelengths": 2.43, "electronic_permittivity": 5.92, "refractive_index_at_589_nm": 2.57, "refractive_index_at_589_nm_by_polarisation": {"at 28° from c": 2.46, "at 31° from b": 2.59, "at 13° from a": 2.67}, "birefringence_at_long_wavelengths": 0.165, "birefringence_at_589_nm": 0.204, "abbe_number": null, "onset_of_direct_absorption_at_1_per_μm_eV": 2.97, "onset_above_band_gap_eV": 0.37, "onset_of_direct_absorption_at_10_per_μm_eV": 3.66, "direct_absorption_at_589_nm_per_μm": 0, "efficiency_of_an_ideal_solar_cell_0.5_μm_thick_by_direct_absorption_percent": 5.0}, "ground_state": {"method": "r²SCAN+rVV10", "program": "dft", "energy_above_hull_meV_per_atom": 4, "magnetic_order": "none"}, "notes_on_the_results": {"notes": ["Every transition is moved up by 0.58 eV, which makes the least direct gap 2.72 eV, as in HSE06. The band gap in HSE06 is 2.61 eV, and without phonons nothing is absorbed between the two.", "The transition across r²SCAN+rVV10's least direct gap, at Γ, is forbidden or nearly so: its Kane energy 2|p|²/m is under 0.01 eV. The first transition at that point whose mean Kane energy is 1 eV or more lies 1.28 eV higher.", "Some polarisation reaches 1 per μm at 2.80 eV, and at 3.18 eV all of them do, a spread of 0.38 eV. The first polarisation lies at 51° from b and the last at 47° from c, 74° apart. In between, the strongest absorption falls back to 1.2 per μm, at 2.90 eV.", "Up to 10 eV, the mean ε₂, smoothed, has a peak of 8.6 at 5.7 eV.", "The mean index rises by 0.1255 from 656 to 486 nm, for an Abbe number of 12.6, which doesn't count, since the crystal absorbs at or near those wavelengths.", "Sunlight (AM1.5G) offers 4.9 mA/cm² above the band gap of 2.61 eV, of which a film 500 nm thick on a mirror, with no reflection at its front, absorbs 2.4 by direct transitions. With only the radiative loss of a perfect absorber with that gap, a film's efficiency would be 5.0%."]}, "run_times": {"this_property": ["HSE06 single point with band energies (12 atoms, 36 k-points, bands at 7 k-points): 30 s on 16 vCPUs (AMD EPYC).", "r²SCAN+rVV10 single point with independent-particle optics, 2 runs (12 atoms, 60 k-points): 15 s (1 k-point for the optics, 32 empty bands) and 2.7 min (65 empty bands) on 16 vCPUs (AMD EPYC).", "Together these used 55 vCPU-minutes."]}}